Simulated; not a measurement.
{"formula": "TlPbGaF6", "space_group": "P312", "property": "band gap", "method": {"name": "HSE06, without phonons or spin–orbit coupling, but for the values that name the coupling", "program": "dft", "known_error": "In our tests on ten halides of Tl or Pb, HSE06 without spin–orbit coupling missed the measured gap by 0.3 eV on average, either way."}, "notes": ["The change that spin–orbit coupling makes to the gap is from HSE06 made self-consistent with it.", "In our tests on five halides of Tl or Pb, HSE06's gap with the coupling was 0.4 to 1.0 eV narrower than the measured one."], "values": {"band_gap_eV": 5.46, "gap_type": "indirect", "valence_top_at": "Γ", "conduction_bottom_at": "L", "least_direct_gap_eV": 5.9, "least_direct_gap_at": "L", "band_gap_with_spin_orbit_eV": 5.12, "least_direct_gap_with_spin_orbit_eV": 5.55}, "structure": {"cell": {"a": 5.987, "c": 5.46}, "sites": [["Tl", "1a", 0, 0, 0], ["Pb", "1d", "1/3", "2/3", 0.5], ["Ga", "1f", "2/3", "1/3", 0.5], ["F", "6l", 0.409, 0.0663, 0.6973]], "relaxed_in": "r²SCAN", "starting_structure": "a calculated one from the Alexandria database"}, "ground_state": {"method": "r²SCAN", "program": "dft", "energy_above_hull_meV_per_atom": 65, "band_gap_eV": 4.64, "band_gap_with_spin_orbit_eV": 4.3, "magnetic_order": "none"}, "run_times": {"this_property": ["HSE06 single point with band energies, 2 runs (9 atoms): 10 s (3×3×3 k-mesh, bands at 2 k-points) and 27 s (4×4×4 k-mesh, bands at 4 k-points) on 16 vCPUs.", "HSE06+SOC single point with band energies (9 atoms, 3×3×3 k-mesh, bands at 2 k-points): 2.7 min on 16 vCPUs (Intel Xeon).", "Together these used 54 vCPU-minutes."]}}